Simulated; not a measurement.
{"formula": "MgPd5Te", "space_group": "P4/mmm", "property": "surface energy and work function", "of": {"face": "(1 0 0)", "terminations": ["MgPd2, with Pd3Te at 2.01 Å beneath it as cut", "Pd3Te, with MgPd2 at 2.01 Å beneath it as cut"]}, "method": {"name": "r²SCAN on a slab", "program": "dft", "known_error": "In our r²SCAN tests, work functions were 0.2 eV too low on average and up to 0.7 (37 faces of 16 crystals), and five elements' mean surface energies within 21% of measurement; compounds' are untested."}, "notes": ["The surface stress is rough: in our test on one face of a metal, it went from 0.8 to 1.9 N/m with the mesh and the thickness.", "The cut breaks 20.3 Pd–Pd (2.78 to 2.85 Å), 13.6 Mg–Pd (2.78 to 2.85 Å) and 6.8 Pd–Te (2.66 Å) bonds per nm², for the two new faces together.", "The slab's two sides differ, so its energy and stress are their means, and any pair of numbers is in the order of the terminations.", "The slab is bare and stoichiometric. A learned potential (PET-OMat) chose its cut and starting positions, from which r²SCAN relaxed it, with its middle held. A reconstruction may have been missed, and no other thickness was tried.", "The values leave out spin–orbit coupling."], "values": {"mean_surface_energy_J_per_m2": 1.28, "work_function_eV": [4.4, 4.77], "mean_tensile_surface_stress_averaged_over_directions_N_per_m": 1.1, "outer_atoms_move_out_from_slab_middle_A": [{"Mg": -0.11, "Pd": -0.04}, {"Pd": -0.11, "Te": 0.15}]}, "structure": {"cell": {"a": 4.028, "c": 7.32}, "sites": [["Mg", "1a", 0, 0, 0], ["Pd", "1c", 0.5, 0.5, 0], ["Pd", "4i", 0, 0.5, 0.2618], ["Te", "1d", 0.5, 0.5, 0.5]], "relaxed_in": "r²SCAN", "starting_structure": "a calculated one, made by putting other elements into a structure from the Materials Project or the Crystallography Open Database and relaxing it with the learned potential PET-OMat", "slab": {"atoms": 28, "thickness_A": 16.1, "surface_cell": {"a": 4.03, "b": 7.32, "gamma": 90.0}}}, "ground_state": {"method": "r²SCAN", "program": "dft", "energy_above_hull_meV_per_atom": 0, "magnetic_order": "none"}, "notes_on_the_results": {"notes": ["Another cut of this face gives 1.26 J/m²."]}, "run_times": {"this_property": ["The learned potential PET-OMat, first guess at the structure, which DFT may not use (7 atoms): 8 s on 4 vCPUs (Intel Xeon).", "The learned potential PET-OMat, screening and relaxations of candidate slabs, 3 runs (at most 112 atoms): from 35 s (1 face) to 3.0 min (13 faces) on 16 vCPUs (AMD EPYC), summing to 4.4 min.", "r²SCAN relaxation in a fixed cell (28 atoms, 49 k-points, cell with vacuum, 6 steps): 2.5 min on 4 vCPUs (Intel Xeon Platinum 8488C).", "r²SCAN relaxation in a fixed cell, 4 runs (cell with vacuum): from 34 s (28 atoms, 45 k-points, 4 steps) to 83 s (56 atoms, 27 k-points, 4 steps) on 16 vCPUs, summing to 3.8 min.", "r²SCAN single point, 4 runs: from 39 s (14 atoms, 900 k-points) to 2.3 min (28 atoms, 100 k-points, cell with vacuum) on 4 vCPUs, summing to 4.8 min.", "r²SCAN single point, 6 runs: from 42 s (14 atoms, 1,064 k-points) to 1.9 min (56 atoms, 56 k-points, cell with vacuum) on 16 vCPUs (AMD EPYC), summing to 6.5 min.", "Together these used 4.4 vCPU-hours.", "These runs were for 5 cuts of its faces together."]}}